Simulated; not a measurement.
{"title": "Hydrogen abstraction by a radical, on α-cristobalite SiO₂(101) with 4.9 single silanols per nm²: first SiH₂(NHtBu)₂ binds at O–H and loses NHtBu as tBuNH₂; and in this step the radical NH₂ takes a hydrogen from the grafted group's central atom", "sort": "hydrogen abstraction by a radical", "process": "Steps of this sort occur in a plasma's half-cycle of atomic layer deposition. These molecules and this surface are one of many combinations that were calculated for comparison, and need not be a working process.", "equation": "O–SiH₂(NHtBu)* + NH₂ → O–SiH(NHtBu)* + NH₃", "notation": "A star marks what is bound to the surface. The atoms before a grafted atom count the surface's hydrogens that its ligands have taken, and it may be bonded to more. NHtBu is tert-butylamido.", "surface": "α-cristobalite SiO₂(101) with 4.9 single silanols per nm², carrying the product of O–H* + SiH₂(NHtBu)₂ → O–SiH₂(NHtBu)* + tBuNH₂. Its Si atom is bonded to one O of the face's own", "molecules": ["SiH₂(NHtBu)₂, bis(tert-butylamino)silane (BTBAS)", "NH₂, amino radical"], "series": [{"series": "on several surfaces: first SiH₂(NHtBu)₂ binds at X–H and loses NHtBu as tBuNH₂; and in this step the radical NH₂ takes a hydrogen from the grafted group's central atom", "what_changes": "the surface", "here": "α-cristobalite SiO₂(101) with 4.9 single silanols per nm²"}, {"series": "on α-cristobalite SiO₂(101) with 4.9 single silanols per nm²: first SiH₂(NHtBu)₂ binds at O–H and loses NHtBu as tBuNH₂; and in this step the radical R takes a hydrogen from the grafted group's central atom", "what_changes": "the radical R", "here": "NH₂"}], "method": {"slab": "The slab was cut from the bulk crystal, with two sheets of tetrahedra. Its lowest layers are held at the bulk's places, and their cut bonds are capped with H. Its top was annealed with the learned potential PET-MAD-S 1.6, and r²SCAN+rVV10 then chose among several forms. The cell has r²SCAN+rVV10's own lattice constants. For this record DFT relaxed all but the 40 held atoms of the slab's 129 (Si₃₃C₄H₂₇NO₆₄), in a periodic cell of 12.86 by 12.86 Å at 99° (1.63 nm²) that is 25 Å high. Any DFT that went into making the slab beforehand, as for its lattice constants, was done in our DFT code, another plane-wave PAW code.", "dft": "Plane-wave PAW DFT in VASP 6.6.1, with a cutoff of 500 eV, the Γ point alone, Gaussian smearing of 0.01 eV and a dipole correction. Each gas is one molecule in a box, at the same cutoff. The PAW datasets are VASP's C_GW_new, H_GW, N_GW_new, O_GW_new and Si, whose projectors are applied in real space on slabs. Structures were converged on r²SCAN+rVV10's own forces, to 0.03 eV/Å unless a doubt says otherwise, by our optimiser, in which a learned potential only chooses the next point. Each energy is then a single point from a fresh start, with its total moment held at a whole number. Where a closed shell on a slab had orbitals that polarise easily, or a narrow gap, a start with opposed moments was tried too, and a triplet if that won, if the gap was narrow or, in r²SCAN+rVV10, if one atom had filled and empty levels close together. A molecule with a small gap was tried at other total moments. Other methods began from r²SCAN+rVV10's moments, and on a slab kept an open shell's total. The lowest state is given, and that search can miss a lower one. The values in HSE06-D3(BJ), rev-vdW-DF2 and RPBE are such single points on r²SCAN+rVV10's structures, and not those methods' own minima or saddles. RPBE has no dispersion term, so can put a state that dispersion binds, as it does a large adsorbed molecule, far too high. Short launches in RPBE start each run, seed its spins, and print the charges of r²SCAN+rVV10's orbitals, which they then hold still. Their energies and forces, of which VASP can warn, aren't used.", "search": "The radical was set down by rule at the 2 most open sites, and the path was sought in DFT from there, with no wider search. Each saddle has a negative curvature in DFT, and was followed down on both sides. Another path, or another reaction altogether, may exist.", "clusters": "A value “on a cluster” is the slab's in HSE06-D3(BJ), plus the named method's less HSE06-D3(BJ)'s on H7N2OSi, which is cut from each structure around the reacting atoms, with H on its 2 cut bonds. A gas is its own cluster. Those runs are PySCF's, all-electron and scalar-relativistic (X2C), with density fitting and no counterpoise correction. The functionals are in x2c-TZVPPall with added diffuse functions, and the VV10 and rVV10 terms are evaluated on densities that were converged without them. CCSD(T) is on restricted Hartree–Fock orbitals in x2c-TZVPPall, with a frozen core, and without the empty natural orbitals that MP2 and HSE06 hardly fill. MP2 adds those orbitals and the step to x2c-QZVPPall with diffuse functions, without extrapolating. Whatever the cluster leaves out, such as most of a molecule's binding by dispersion, stays the hybrid's. As a test of the cut, the change from r²SCAN+rVV10 to HSE06-D3(BJ) in the barrier differs by 0.03 eV between cluster and slab, or 7% of that value. In six other cases, ωB97M-V's values on a cluster lay a mean 0.07 eV (6%) from its values on the whole slab in our DFT code, mostly binding more, and 0.19 eV (25%) for one adsorption.", "zero_point_terms": "They are harmonic, from the vibrations of 9 atoms at and around the reacting bonds, with all the others held. Each is for r²SCAN+rVV10's own states, and needn't suit a method whose value is between others. DFT's are from central differences of 0.03 Å, which soften the turning of an X–H, so that a free H₂'s or HF's reads up to about 200i cm⁻¹. "}, "known_errors": ["This sort of step hasn't been checked against measurements. Where 17 of our saddles' energies from the gas were set against experiments, mostly for small molecules on silicon and metals, r²SCAN+rVV10 was off by 0.38 eV on average (70% of their mean size), and too low in 16. On the same structures the error was 0.30 eV (55%) in rev-vdW-DF2, 0.28 eV (51%) in RPBE. These checks, and any counts of repeated searches, are from calculations in our DFT code, another code. On our DFT code's structures for 81 cases, VASP's barriers and energies differed from that code's by a mean 0.016 eV in r²SCAN+rVV10 (1.4% of their mean size), by 0.009 eV or less in HSE06-D3(BJ) and RPBE (under 1%), and by 0.031 eV in rev-vdW-DF2 (3%). In the 38 quickest of 64 cases that were repeated whole, r²SCAN+rVV10's values differed by a median 0.013 eV (1%). But three of those searches ended with another path or site, and had values up to fourfold, or 1.5 eV, apart.", "In our DFT code, a finer k-mesh moved barriers and reaction energies by under 0.01 eV on average (under 1%), and by 0.17 eV at most.", "Energies are electronic ones, extrapolated to no smearing, with no zero-point, thermal or entropy terms and no spin–orbit coupling. They hold for this slab and coverage, and the slab's size wasn't varied for this case."], "doubts": ["Some of these results are doubtful; see the notes after them."], "reacting_bonds": {"site_and_mechanism": "from a SiH₂ bonded to one N and one O", "bonds_to_form": ["N130–H114"], "bonds_to_break": ["Si112–H114"]}, "outcome": "One saddle was found on the path. The path's largest rise is from the path's end to the products apart.", "values": [{"quantity": "barrier", "definition": "The energy of the saddle less that of the path's start.", "eV": {"r²SCAN+rVV10": 0.44, "CCSD(T) on a cluster": 0.63, "HSE06-D3(BJ)": 0.43, "rev-vdW-DF2": 0.25, "RPBE": 0.09, "ωB97M-V on a cluster": 0.59}, "agreement": "The slab's 3 methods with dispersion span 0.19 eV, or 43% of r²SCAN+rVV10's value.", "zero_point_term_to_add_eV": {"r²SCAN+rVV10": -0.06}}, {"quantity": "saddle's energy from the gas", "definition": "The energy of the saddle less that of the reactants apart. It's negative where the saddle lies below the gas's level.", "eV": {"r²SCAN+rVV10": -0.08, "CCSD(T) on a cluster": 0.15, "HSE06-D3(BJ)": -0.07, "rev-vdW-DF2": -0.22, "RPBE": -0.01, "ωB97M-V on a cluster": 0.09}, "agreement": "The slab's 3 methods with dispersion agree on the sign, and span 0.15 eV. CCSD(T) on a cluster has the opposite sign to r²SCAN+rVV10. ωB97M-V on a cluster has the opposite sign to r²SCAN+rVV10.", "zero_point_term_to_add_eV": {"r²SCAN+rVV10": 0.02}}, {"quantity": "reverse barrier", "definition": "The energy of the saddle less that of the path's end.", "eV": {"r²SCAN+rVV10": 1.36, "CCSD(T) on a cluster": 1.45, "HSE06-D3(BJ)": 1.41, "rev-vdW-DF2": 1.34, "RPBE": 1.06, "ωB97M-V on a cluster": 1.44}, "agreement": "The slab's 3 methods with dispersion span 0.07 eV, or 5% of r²SCAN+rVV10's value.", "zero_point_term_to_add_eV": {"r²SCAN+rVV10": -0.24}}, {"quantity": "largest rise", "definition": "Each method's own largest rise from one state to a later one, between the reactants and the products, among the states that it calculated. In r²SCAN+rVV10 it's from the path's end to the products apart.", "eV": {"r²SCAN+rVV10": 0.66, "CCSD(T) on a cluster": 0.63, "HSE06-D3(BJ)": 0.62, "rev-vdW-DF2": 0.62, "RPBE": 0.14, "ωB97M-V on a cluster": 0.61}, "agreement": "The slab's 3 methods with dispersion span 0.04 eV, or 6% of r²SCAN+rVV10's value.", "zero_point_term_to_add_eV": {"r²SCAN+rVV10": -0.11}}, {"quantity": "adsorption energy", "definition": "The energy of the path's start less that of the reactants apart. It's negative where the gas binds, before it reacts. That state is only where the aimed path led, and no other place was searched.", "eV": {"r²SCAN+rVV10": -0.51, "CCSD(T) on a cluster": -0.48, "HSE06-D3(BJ)": -0.5, "rev-vdW-DF2": -0.47, "RPBE": -0.1, "ωB97M-V on a cluster": -0.5}, "agreement": "The slab's 3 methods with dispersion agree on the sign, and span 0.04 eV, or 8% of r²SCAN+rVV10's value. RPBE, without dispersion, has the same sign as r²SCAN+rVV10.", "zero_point_term_to_add_eV": {"r²SCAN+rVV10": 0.09}}, {"quantity": "reaction energy", "definition": "The energy of the products apart less that of the reactants apart. It's negative where the step releases energy. The surface after was relaxed from this path's end, and may not be in its lowest form.", "eV": {"r²SCAN+rVV10": -0.77, "CCSD(T) on a cluster": -0.69, "HSE06-D3(BJ)": -0.87, "rev-vdW-DF2": -0.95, "RPBE": -0.92, "ωB97M-V on a cluster": -0.74}, "agreement": "The slab's 3 methods with dispersion agree on the sign, and span 0.18 eV, or 23% of r²SCAN+rVV10's value. RPBE, without dispersion, has the same sign as r²SCAN+rVV10.", "zero_point_term_to_add_eV": {"r²SCAN+rVV10": 0.15}}, {"quantity": "reaction energy before anything leaves", "definition": "The energy of the path's end less that of the reactants apart.", "eV": {"r²SCAN+rVV10": -1.43, "CCSD(T) on a cluster": -1.3, "HSE06-D3(BJ)": -1.48, "rev-vdW-DF2": -1.56, "RPBE": -1.06, "ωB97M-V on a cluster": -1.35}, "agreement": "The slab's 3 methods with dispersion agree on the sign, and span 0.13 eV, or 9% of r²SCAN+rVV10's value. RPBE, without dispersion, has the same sign as r²SCAN+rVV10.", "zero_point_term_to_add_eV": {"r²SCAN+rVV10": 0.26}}, {"quantity": "desorption energy of what leaves", "definition": "The energy of the products apart less that of the path's end. It includes the surface's relaxation afterwards, and no barrier to it was searched for.", "eV": {"r²SCAN+rVV10": 0.66, "CCSD(T) on a cluster": 0.6, "HSE06-D3(BJ)": 0.62, "rev-vdW-DF2": 0.62, "RPBE": 0.14, "ωB97M-V on a cluster": 0.61}, "agreement": "The slab's 3 methods with dispersion agree on the sign, and span 0.04 eV, or 6% of r²SCAN+rVV10's value. RPBE, without dispersion, has the same sign as r²SCAN+rVV10.", "zero_point_term_to_add_eV": {"r²SCAN+rVV10": -0.11}}], "rate_constants": {"about": "log₁₀ of rates in s⁻¹ over one saddle at one site, by harmonic transition-state theory. Each takes its method's energies, and r²SCAN+rVV10's quantum vibrations of the atoms that the zero-point terms cover, with those under 50 cm⁻¹ raised to that. The spread is that of the methods with dispersion. It isn't the whole error, since tunnelling, other paths, anharmonic motion and the other atoms' entropy are left out. None is given where a barrier is too low for the theory, or from a molecule that the method binds by under 3kT. They haven't been checked against measurements, and aren't rates of growth or etching.", "tables": [{"of": "From the gas over the saddle. It's for a free site and an ideal gas at 1 Torr, and holds while adsorbed molecules mostly desorb again. None is given where they would mostly fill the site.", "rates": [{"celsius": 100, "log10_per_second": {"r²SCAN+rVV10": 4.2, "CCSD(T) on a cluster": 1.2, "HSE06-D3(BJ)": 4.1, "rev-vdW-DF2": null, "RPBE": 3.3, "ωB97M-V on a cluster": 2.0}}, {"celsius": 200, "log10_per_second": {"r²SCAN+rVV10": 4.1, "CCSD(T) on a cluster": 1.7, "HSE06-D3(BJ)": 4.1, "rev-vdW-DF2": null, "RPBE": 3.4, "ωB97M-V on a cluster": 2.4}}, {"celsius": 300, "log10_per_second": {"r²SCAN+rVV10": 4.1, "CCSD(T) on a cluster": 2.1, "HSE06-D3(BJ)": 4.0, "rev-vdW-DF2": null, "RPBE": 3.5, "ωB97M-V on a cluster": 2.6}}, {"celsius": 400, "log10_per_second": {"r²SCAN+rVV10": 4.1, "CCSD(T) on a cluster": 2.4, "HSE06-D3(BJ)": 4.0, "rev-vdW-DF2": null, "RPBE": 3.6, "ωB97M-V on a cluster": 2.8}}]}, {"of": "From the path's start over the saddle. The molecule can desorb instead, so this doesn't rank gases by how readily they react. Another stretch of the step rises by more than this barrier, so the whole step can be slower.", "rates": [{"celsius": 100, "log10_per_second": {"r²SCAN+rVV10": 8.1, "CCSD(T) on a cluster": 5.5, "HSE06-D3(BJ)": 8.2, "rev-vdW-DF2": 10.7, "RPBE": null, "ωB97M-V on a cluster": 6.1}, "spread_in_decades": 5.2}, {"celsius": 200, "log10_per_second": {"r²SCAN+rVV10": 9.2, "CCSD(T) on a cluster": 7.1, "HSE06-D3(BJ)": 9.3, "rev-vdW-DF2": 11.3, "RPBE": null, "ωB97M-V on a cluster": 7.6}, "spread_in_decades": 4.2}, {"celsius": 300, "log10_per_second": {"r²SCAN+rVV10": 10.0, "CCSD(T) on a cluster": 8.2, "HSE06-D3(BJ)": 10.0, "rev-vdW-DF2": 11.6, "RPBE": null, "ωB97M-V on a cluster": 8.6}, "spread_in_decades": 3.4}, {"celsius": 400, "log10_per_second": {"r²SCAN+rVV10": 10.5, "CCSD(T) on a cluster": 9.0, "HSE06-D3(BJ)": 10.5, "rev-vdW-DF2": 11.9, "RPBE": null, "ωB97M-V on a cluster": 9.3}, "spread_in_decades": 2.9}]}, {"of": "Backwards from the path's end over the saddle. The molecule can desorb instead, so this doesn't rank gases by how readily they react.", "rates": [{"celsius": 100, "log10_per_second": {"r²SCAN+rVV10": -1.3, "CCSD(T) on a cluster": -2.6, "HSE06-D3(BJ)": -2.1, "rev-vdW-DF2": -1.1, "RPBE": null, "ωB97M-V on a cluster": -2.5}, "spread_in_decades": 1.5}, {"celsius": 200, "log10_per_second": {"r²SCAN+rVV10": 2.0, "CCSD(T) on a cluster": 1.0, "HSE06-D3(BJ)": 1.4, "rev-vdW-DF2": 2.1, "RPBE": null, "ωB97M-V on a cluster": 1.1}, "spread_in_decades": 1.1}, {"celsius": 300, "log10_per_second": {"r²SCAN+rVV10": 4.1, "CCSD(T) on a cluster": 3.3, "HSE06-D3(BJ)": 3.6, "rev-vdW-DF2": 4.3, "RPBE": null, "ωB97M-V on a cluster": 3.4}, "spread_in_decades": 1.0}, {"celsius": 400, "log10_per_second": {"r²SCAN+rVV10": 5.7, "CCSD(T) on a cluster": 5.0, "HSE06-D3(BJ)": 5.2, "rev-vdW-DF2": 5.8, "RPBE": null, "ωB97M-V on a cluster": 5.0}, "spread_in_decades": 0.8}]}]}, "notes": ["A separate search over sites and conformers found no product of this equation alone that lies more than 0.05 eV below this path's.", "HSE06-D3(BJ)'s exact exchange is on VASP's coarser grid (PRECFOCK = Fast). "], "states": {"about": "All of these are r²SCAN+rVV10's, unless a key names another method. An atom's number is its place in the cell, and a bonded neighbour is any atom within about 1.3 times the sum of the covalent radii, which at a saddle can be a mere contact. Energies count from the surface before the step, with any arriving gas far away. An imaginary wavenumber is from DFT's curvature along a direction that the optimiser's model gave, so its size is roughly a lower limit. Stiff vibrations are the harmonic ones above 1300 cm⁻¹, of the atoms around the reacting bonds alone. An atom's moment is that within its Voronoi cell. A slab's gap and edges are those of the whole thin slab at its k-points, surface states and underside included, so they aren't the material's own. Where a molecule has no bound empty level, its LUMO is a state of its box. The dipole is the whole cell's, and is positive where its positive end is on top. Bader's charges are from VASP's smooth valence density, in basins that critic2 found, and in tests lay up to 0.23 e from those of our DFT code (about 6% of Si's, and 10% of H's). ", "in_order": [{"state": "the surface before the step", "is": "a minimum", "lengths_Å": {"Si112–H114": 1.48}, "stiff_vibrations_per_cm": [1354, 2215, 2222, 3389], "bonded_neighbours_Å": {"Si112": "H113 1.48, H114 1.48, O104 1.63, N119 1.74", "H114": "Si112 1.48"}, "bader_charges_e": {"Si112": 2.9, "H114": -0.65}, "gap_eV": {"r²SCAN+rVV10": 5.27, "HSE06-D3(BJ)": 6.12}, "band_edges_from_the_vacuum_eV": {"r²SCAN+rVV10": {"highest_filled": -6.45, "lowest_empty": -1.18}, "HSE06-D3(BJ)": {"highest_filled": -7.12, "lowest_empty": -1.0}}, "dipole_e_Å": 0.27}, {"state": "the arriving gas", "is": "a molecule of NH₂", "stiff_vibrations_per_cm": [1527, 3339, 3430], "bonded_neighbours_Å": {"N130": "H131 1.03, H132 1.03"}, "bader_charges_e": {"N130": -0.76}, "moments_muB": {"molecule": 1.0, "N130": 0.86}, "homo_lumo_gap_eV": {"r²SCAN+rVV10": 3.94, "HSE06-D3(BJ)": 5.16}}, {"state": "the path's start", "is": "a minimum", "energy_eV": -0.51, "lengths_Å": {"N130–H114": 3.0, "Si112–H114": 1.49}, "stiff_vibrations_per_cm": [1365, 1493, 2183, 2222, 3350, 3356, 3477], "bonded_neighbours_Å": {"Si112": "H113 1.48, H114 1.49, O104 1.63, N119 1.73", "H114": "Si112 1.49", "N130": "H132 1.02, H131 1.03"}, "bader_charges_e": {"Si112": 2.9, "H114": -0.66, "N130": -0.89, "sum over the atoms from the gas": 0.04}, "moments_muB": {"cell": 1.0, "N130": 0.85}, "gap_eV": {"r²SCAN+rVV10": 2.12, "HSE06-D3(BJ)": 3.25}, "dipole_e_Å": 0.55}, {"state": "the saddle", "is": "a saddle", "energy_eV": -0.08, "lengths_Å": {"N130–H114": 1.59, "Si112–H114": 1.57}, "angles_deg": {"Si112–H114–N130": 166}, "imaginary_wavenumber_per_cm": 374, "stiff_vibrations_per_cm": [1346, 1530, 2206, 3337, 3393, 3428], "bonded_neighbours_Å": {"Si112": "H113 1.48, H114 1.57, O104 1.63, N119 1.74", "H114": "Si112 1.57", "N130": "H132 1.03, H131 1.03"}, "bader_charges_e": {"Si112": 2.79, "H114": -0.45, "N130": -0.93}, "moments_muB": {"cell": 1.0, "N130": 0.63}, "gap_eV": {"r²SCAN+rVV10": 2.44, "HSE06-D3(BJ)": 3.37}, "dipole_e_Å": 0.04}, {"state": "the path's end", "is": "a minimum", "energy_eV": -1.43, "lengths_Å": {"N130–H114": 1.02, "Si112–H114": 2.92}, "stiff_vibrations_per_cm": [1362, 1628, 1672, 2116, 3334, 3414, 3523, 3568], "bonded_neighbours_Å": {"Si112": "H113 1.50, O104 1.64, N119 1.74", "H114": "N130 1.02", "N130": "H132 1.01, H114 1.02, H131 1.02"}, "bader_charges_e": {"Si112": 2.17, "H114": 0.46, "N130": -1.32}, "moments_muB": {"cell": 1.0, "Si112": 0.61, "H113": 0.11, "N119": 0.11}, "gap_eV": {"r²SCAN+rVV10": 2.27, "HSE06-D3(BJ)": 2.88}, "dipole_e_Å": 0.45}, {"state": "the surface after the step", "is": "a minimum", "stiff_vibrations_per_cm": [1347, 2103, 3385], "bonded_neighbours_Å": {"Si112": "H113 1.50, O104 1.63, N119 1.74"}, "bader_charges_e": {"Si112": 2.18}, "moments_muB": {"cell": 1.0, "Si112": 0.64, "H113": 0.12}, "gap_eV": {"r²SCAN+rVV10": 2.33, "HSE06-D3(BJ)": 2.92}, "band_edges_from_the_vacuum_eV": {"r²SCAN+rVV10": {"highest_filled": -4.89, "lowest_empty": -2.56}, "HSE06-D3(BJ)": {"highest_filled": -5.34, "lowest_empty": -2.42}}, "dipole_e_Å": 0.23}, {"state": "the leaving gas", "is": "a molecule of NH₃", "lengths_Å": {"N130–H114": 1.01}, "stiff_vibrations_per_cm": [1663, 1666, 3451, 3573, 3575], "bonded_neighbours_Å": {"H114": "N130 1.01", "N130": "H132 1.01, H131 1.01, H114 1.01"}, "bader_charges_e": {"H114": 0.41, "N130": -1.25}, "homo_lumo_gap_eV": {"r²SCAN+rVV10": 6.21, "HSE06-D3(BJ)": 6.75}}]}, "structures": {"about": "Positions in Å of the reacting groups and the atoms that hold them, with the vacuum along +z. The slab is periodic in its plane, so two bonded atoms may be printed a cell apart. The minima and saddles are r²SCAN+rVV10's.", "the path's start": "O104 4.97 11.66 14.28; Si112 4.11 11.53 15.66; H113 3.29 12.74 15.88; H114 5.07 11.39 16.79; N119 3.06 10.16 15.44; N130 6.40 8.90 15.78; H131 7.40 8.93 15.54; H132 6.30 9.25 16.74", "the saddle": "O104 4.95 11.60 14.20; Si112 4.38 11.23 15.68; H113 3.81 12.44 16.32; H114 5.60 10.67 16.48; N119 3.14 10.05 15.43; N130 6.98 10.02 16.95; H131 7.31 9.75 16.01; H132 7.44 10.92 17.10", "the path's end": "O104 4.94 11.68 14.30; Si112 4.03 11.58 15.67; H113 3.15 12.78 15.77; H114 6.54 10.17 15.16; N119 3.05 10.16 15.45; N130 6.45 9.22 15.52; H131 7.38 8.79 15.43; H132 6.20 9.29 16.50"}, "notes_on_the_results": {"doubts": ["The radical takes a hydrogen bond from a surface OH at the path's start, but not at its top saddle. "]}, "run_times": ["search for the lowest product with the learned potential PET-MAD and D3(BJ), 2 runs (132 to 145 atoms): 594 to 955 s each on 16 vCPUs (AMD EPYC).", "first guesses at the step's saddles with the learned potential PET-MAD and D3(BJ) (145 atoms): 638 s on 16 vCPUs (AMD EPYC).", "relaxations with a learned potential, and not DFT (129 atoms): 52 s on one shared H100.", "checks of the proposed structures with the learned potential PET-MAD and D3(BJ) (145 atoms): 141 s on 8 vCPUs (AMD EPYC).", "single points of a molecule or a capped cluster in HSE06-D3(BJ), ωB97M-V, r²SCAN+rVV10, in a triple-zeta basis, in PySCF, 7 runs (3 to 11 atoms): 15 to 162 s each on 8 vCPUs (AMD EPYC, Intel Xeon).", "CCSD(T) of a molecule or a capped cluster in a triple-zeta basis, with MP2 in a quadruple-zeta one, in PySCF, 4 runs (3 to 8 atoms): 9 to 71 s each on 8 vCPUs (AMD EPYC, Intel Xeon).", "CCSD(T) of a molecule or a capped cluster in a triple-zeta basis, with MP2 in a quadruple-zeta one, in PySCF, 3 runs (11 atoms): 155 to 294 s each on 16 vCPUs (AMD EPYC, Intel Xeon)."]}